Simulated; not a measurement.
{"formula": "MgZr2", "space_group": "Cmcm", "property": "magnetic ground state among collinear orders", "method": {"name": "r²SCAN", "program": "dft", "known_error": "On metals with no moment on V to Ni or in an f shell in our tests, it told rightly whether a magnet has a net moment or is an antiferromagnet in 4 of 7, gave moments to 7 of 18 that have no magnetic order, and made weak magnets' moments several times too large. Its competing phases and elements may have used any of our builds. Put on one zero, their energies agreed within 0.13 meV per atom in nine of ten, but about one magnetic run in fifty ended in another state."}, "notes": ["The moments are spins alone, and a site's is that within a sphere whose radius is about 0.4 of its atom's shortest bond.", "A label such as Zr1 counts that element's sites, in the structure's order."], "caution": "Some of these results are doubtful; see the notes after them.", "structure": {"cell": {"a": 3.137, "b": 16.846, "c": 5.239}, "sites": [["Mg", "4c", 0, 0.0505, 0.25], ["Zr", "4c", 0, 0.3809, 0.25], ["Zr", "4c", 0, 0.7208, 0.25]], "relaxed_in": "r²SCAN", "starting_structure": "a calculated one from the Open Quantum Materials Database"}, "values": {"magnetic_order": "antiferromagnetic", "kind_of_order_is_decided_in_this_method": false, "net_moment_μB_per_formula_unit": 0.0, "site_moments_μB": {"Zr1": [0.23, -0.23], "Zr2": [0.08, -0.08]}}, "ground_state": {"method": "r²SCAN", "program": "dft", "energy_above_hull_meV_per_atom": 41}, "notes_on_the_results": {"notes": ["Another structure of this formula, one built by analogy in space group I4/mmm, lies 28 meV per atom below the crystal.", "The magnetic order is undecided, since the lowest states are too close to rank with confidence. The values are for one of them. Spins are parallel out to 3.14 Å, and opposed in all of the Zr1–Zr1 pairs at 4.79 Å and in none at 5.24 Å. The spins form alternating (010) layers, 4.0 to 4.4 Å apart. Only some starts reach its moments, and DFT often gives such a metal moments that the real one lacks, so this one's may not be real.", "This is the lowest state found from ten collinear starts. With the two compared states relaxed and with the full k-points, this state lies 1.6 meV per magnetic atom below the state without moments. The atoms that count as magnetic here are half of the Zr."]}}